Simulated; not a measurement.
{"formula": "PmSc(BO3)2", "space_group": "R-3", "property": "effective masses", "method": {"name": "r²SCAN without spin–orbit coupling or phonons, as the bare bands' conductivity masses, averaged over each edge's carriers at 300 K", "program": "Our DFT code and BoltzTraP2 26.3.1", "known_error": "We have no test with 4f electrons in the core, and in our tests against HSE06 with spin–orbit coupling, r²SCAN's mean masses were 8% off for the electrons of 12 semiconductors and 13% off for the holes of nine, which were mostly too light."}, "notes": ["A carrier's mass is the harmonic mean over directions.", "The distance to the next band is the least at one k-point, among the states within 0.1 eV of the edge.", "Real 4f levels, which are left out, can lie within the gap, and then take the place of a band edge.", "Coordinates of k are in the reciprocal axes of the conventional cell.", "The remaining notes are on the crystal's structure and ground state.", "Pm is calculated as trivalent, with its 4f electrons held in the core, so their moment and levels are left out. Its PAW file is pslibrary's, regenerated with an added f projector that was set by agreement with VASP.", "The gap in r²SCAN is usually too narrow, but the 4f levels that are left out, above all Pr's and Tb's, can really lie inside a wide gap, and make the real one narrower still."], "structure": {"cell": {"a": 4.929, "c": 16.264}, "sites": [["Pm", "3a", 0, 0, 0], ["Sc", "3b", 0, 0, 0.5], ["B", "6c", 0, 0, 0.2428], ["O", "18f", 0.0321, 0.2939, 0.2446]], "relaxed_in": "r²SCAN", "starting_structure": "a calculated one from the Alexandria database"}, "values": {"electron_mass_mₑ": 1.7, "electron_masses_by_direction_mₑ": {"in the ab plane": 1.7, "along c": 1.6}, "electron_density_of_states_mass_mₑ": 3.3, "effective_density_of_conduction_states_at_300_K_per_cm3": 1.5e+20, "conduction_bottom_at": "zone-boundary point k = (0, 0.5, 1)", "distance_to_the_next_conduction_band_eV": 0.35, "hole_mass_mₑ": 1.9, "hole_masses_by_direction_mₑ": {"in the ab plane": 1.7, "along c": 2.6}, "hole_density_of_states_mass_mₑ": 4.2, "effective_density_of_valence_states_at_300_K_per_cm3": 2.2e+20, "valence_top_at": "zone-boundary point k = (0, 0.5, 1)", "distance_to_the_next_valence_band_eV": 0.29}, "ground_state": {"method": "r²SCAN", "program": "our DFT code", "energy_above_hull_meV_per_atom": 16, "magnetic_order_without_4f_moments": "none"}, "run_times": {"this_property": ["Our DFT code, r²SCAN single point with band energies (10 atoms, 98 k-points, bands at 114 k-points): 5 s on 4 vCPUs (AMD EPYC).", "Our DFT code, r²SCAN single point with band energies, 4 runs (10 atoms, 98 k-points): from 5 s to 9 s (both of those: bands at 320 k-points) on 16 vCPUs, summing to 28 s.", "BoltzTraP2, band interpolation and Boltzmann transport (10 atoms, 5 bands, 624 irreducible k-points): 9 s on 4 vCPUs (AMD EPYC).", "Together these used 8.4 vCPU-minutes."]}}